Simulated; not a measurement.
{"formula": "Hf3TiO8", "space_group": "I-42m", "property": "point defect", "of": {"defect": "interstitial Hf"}, "method": {"name": "DD-RSH-CAM supercell at one k-point, with the atoms held where r²SCAN left them after a search in PBEsol, and corrected for its size", "program": "Our DFT code for the hybrid's energies, with VASP 6.6.1 for the search and the defect's orbitals, our DFT code for the band gap and the permittivities, and pydefect 0.10.1 for the correction", "known_error": "This sort of defect wasn't checked systematically, but donors' levels deeper than 0.1 eV were 0.4 eV from measured ones on average, and anion vacancies' 0.2 eV. Those checks against measurement, and any on this hybrid's levels in the notes, took its energies from VASP, and weren't repeated with our DFT code's, which are used here."}, "notes": ["Charges from +5 to +2 were calculated, in a supercell of 60 atoms whose images lie 9.5 Å apart. There, at one mean-value k-point, away from Γ, VASP relaxed seven defect structures with PBEsol, and then, with r²SCAN, the best at each charge that the defect held. A relaxation stops, often at its first step in the second functional, once it is predicted to gain under 4 meV more in the first or 8 meV in the second, and that gain is counted. One that runs out of steps may have up to 50 meV left. The size correction (after Kumagai and Oba) uses a static permittivity of 17 to 56 by axis.", "Each charge's spin was chosen in PBEsol, at a k-point that splits degenerate levels, so a higher one may be the true one. Only its likeliest places were calculated, so a lower one may have been missed. Only the nearest neighbours are listed, so longer bonds may be left out.", "The remaining notes are on the crystal's structure and ground state.", "In a wide-gap oxide of Ti, V, Nb, Ta, Mo or W, the gap in r²SCAN is typically 0 to 15% below the measured edge of absorption, by our tests."], "caution": "Some of these results are doubtful; see the notes after them.", "values": {"host_band_gap_eV": 6.28, "stable_charges": null, "transition_levels": [{"charges": "+5/+4", "above_valence_band_eV": null, "below_conduction_band_eV": null}, {"charges": "+4/+3", "above_valence_band_eV": 4.19, "below_conduction_band_eV": 2.09}, {"charges": "+3/+1", "above_valence_band_eV": null, "below_conduction_band_eV": null}, {"charges": "+1/0", "above_valence_band_eV": null, "below_conduction_band_eV": null}]}, "structure": {"cell": {"a": 5.012, "c": 10.408}, "sites": [["Hf", "2a", 0, 0, 0], ["Hf", "4d", 0, 0.5, 0.25], ["Ti", "2b", 0, 0, 0.5], ["O", "8i", 0.208, 0.208, 0.1572], ["O", "8i", 0.2238, 0.2238, 0.4084]], "relaxed_in": "r²SCAN", "starting_structure": "an ordered model of a disordered alloy, made by putting other elements into a structure from the Materials Project or the Crystallography Open Database and relaxing it with the learned potential PET-OMat"}, "ground_state": {"method": "r²SCAN", "program": "our DFT code", "energy_above_hull_meV_per_atom": 35, "magnetic_order": "none"}, "notes_on_the_results": {"notes": ["VASP then ran DD-RSH-CAM on four of the defect's structures and on the perfect cell, with the atoms held. Those are the states that were stable in r²SCAN or might become so, and the hybrid hasn't tested any other charge. The valence-band top is the perfect cell's highest level, moved by r²SCAN's step from its k-point to the true top, and the gap of 6.3 eV is DD-RSH-CAM's by our DFT code. These values leave out spin–orbit coupling, which hardly changes the ground state's gap. DD-RSH-CAM's share of exact exchange falls from 100% at short range to 20% at long range, which is the inverse of the crystal's electronic permittivity, and is half way between at 0.3 Å. Where a band edge is made of d levels whose shell isn't full, DD-RSH-CAM's gap can be far too wide: by 1 to 3 eV in the monoxides from MnO to NiO (Liu et al., 2020, J. Phys.: Condens. Matter 32, 015502). In our tests it is 0.7 eV too wide in TiO₂, whose shell is empty, and in LiCoO₂, whose cobalt has no moment, it is 6.5 eV where HSE06 gives 4.2. Our DFT code then ran each of VASP's DD-RSH-CAM supercells again, with its own PAW files, starting from VASP's spins, and sought no other spin. The hybrid's energies and forces, the potentials for its size corrections and the perfect cell's levels are all our DFT code's. VASP's runs give only the shapes and heights of the defect's orbitals, which decide whether a state counts, and the atoms' shares of the spin.", "The study in r²SCAN has these doubts. At a charge of +5, but for the move of the valence-band top to HSE06's, holes are bound hardly more deeply than in the perfect crystal, if at all, and may lie on the host. So that charge isn't counted. Whether a charge more positive than +4 is stable isn't known, since that turns on an energy that this method can't give. Whether a charge more negative than +1 is stable isn't known, since that turns on an energy that this method can't give. The hybrid ran only on its structures, so a level beside a charge of +5 isn't settled here either.", "As the Fermi level rises through the gap, the defect's charge seems to go from +5 to +4, then +3, then +1, then 0. (+5/+4) isn't settled, and came out 0.76 eV above the valence-band top and 5.52 eV below the conduction-band bottom. (+4/+3) lies 4.19 eV above the valence-band top and 2.09 eV below the conduction-band bottom. (+3/+1) isn't settled: at a charge of +1, its electron might trap itself in so polar a crystal, and no distortion that would trap it was calculated. (+1/0) isn't settled: at a charge of +1, its electron might trap itself in so polar a crystal, and no distortion that would trap it was calculated. It isn't known whether the defect can turn negative.", "Counting from the valence-band top, the study from r²SCAN's energies, in HSE06's gap of 5.2 eV, has (+5/+4) at 0.50 eV; (+4/+3) at 3.83 eV; (+3/+2) at 4.80 eV; (+2/+1) not settled; (+1/0) not settled. That puts (+5/+4) 4.66 eV, (+4/+3) 1.33 eV and (+3/+2) 0.36 eV below HSE06's conduction-band bottom. Not all of that study's levels are settled. That study's figures are by VASP.", "At a charge of +4, it has 8 O at 1.97 to 2.30 Å, and one Ti atom has moved 1.6 Å away from it. At a charge of +3, with one unpaired electron and 90% of the atoms' spin on one Ti, it has 8 O at 1.98 to 2.32 Å, and one Ti atom has moved 1.7 Å away from it. At a charge of +5, with one unpaired electron and 58% of the atoms' spin on one O, it has 8 O at 1.99 to 2.25 Å, and one Ti atom has moved 1.6 Å away from it. At a charge of +2, it has 8 O at 2.14 to 2.28 Å.", "At a charge of +5, DD-RSH-CAM leaves a force of 3.7 eV/Å, net of any in the perfect cell, on an atom, so that state might gain up to some tenths of an eV by relaxing.", "Where Hf has a partly filled d or f shell, its levels are less sure, since its structures and spins are r²SCAN's, and a hybrid too can misplace such a shell. At a charge of +5 the correction for the cell's size is 0.8 eV. It takes the charge as a point, and hasn't been tested here at so high a charge, so what rests on that state is less sure than usual."]}, "run_times": {"this_property": ["Our DFT code, r²SCAN DFPT permittivity and Born charges with their ground state (12 atoms, 75 k-points, 75-point k-mesh for the density and further k-points of its own for the field's response): 13 s on 4 vCPUs (AMD EPYC).", "Our DFT code, RPA@r²SCAN dielectric matrix at one q-point with its ground state (12 atoms, 9 k-points, 1,173 empty bands, 150 eV screening cutoff): 24 s on 16 vCPUs (AMD EPYC).", "Our DFT code, DD-RSH-CAM single point (12 atoms, 75 k-points): 29 s on 16 vCPUs (AMD EPYC).", "Our DFT code, DD-RSH-CAM's screened stand-in single point with band energies (12 atoms, 75 k-points, bands at 5 k-points): 72 s on 16 vCPUs (AMD EPYC).", "Our DFT code, HSE06 single point with band energies (12 atoms, 75 k-points, bands at 5 k-points): 58 s on 16 vCPUs (AMD EPYC).", "Our DFT code, r²SCAN single point with band energies (12 atoms, 147 k-points, bands at 4 k-points): 11 s on 4 vCPUs (AMD EPYC).", "Our DFT code, r²SCAN DFPT Γ-point phonons, permittivity and Born charges with their ground state (12 atoms, 75 k-points, 75-point k-mesh for the density and further k-points of its own for the field's response): 20 s on 16 vCPUs (AMD EPYC).", "Our DFT code, r²SCAN DFPT Γ-point phonons with their ground state (12 atoms, 288 k-points): 49 s on 16 vCPUs (AMD EPYC).", "pydefect, finite-size charge corrections, 19 runs: 2 to 4 s each on 4 vCPUs, summing to 48 s.", "Our DFT code, DD-RSH-CAM single point of a supercell, 5 runs (1 k-point): from 2.1 min (61 atoms) to 7.2 min (61 atoms, spin-polarised) on 4 vCPUs (Intel Xeon), summing to 21 min.", "Its runs, timed or not, include those on the perfect crystal, and the semilocal search for the defect's structures."]}}